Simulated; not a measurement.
{"formula": "Na2LiTaSe4", "space_group": "P-42m", "property": "spin–orbit splittings at the band edges", "method": {"name": "r²SCAN with spin–orbit coupling", "program": "dft", "known_error": "In our tests on 11 semiconductors with no atom heavier than tellurium, r²SCAN's split-off energies were typically 5% under the measured ones (in Carrier and Wei, arXiv:cond-mat/0403409), while its gaps are usually too narrow, and its spin splittings have had only one test against measurement (Sakano et al., arXiv:1205.3005)."}, "notes": ["The bands, and so the gap, were made self-consistent with spin–orbit coupling, with no atom moved.", "Coordinates of k are in the reciprocal axes of the conventional cell.", "The remaining notes are on the crystal's structure and ground state.", "The gap in r²SCAN+rVV10 is typically 20 to 30% too narrow, by our tests."], "values": {"r²SCAN_gap_without_the_coupling_eV": 2.92, "r²SCAN_gap_with_the_coupling_eV": 2.9, "valence_top_at": "M", "conduction_bottom_at": "near k = (0.02, 0.02, 0)", "valence_spin_splitting_meV": 0, "valence_spin_splitting_coefficient_α_eV_Å": "under 0.05", "conduction_spin_splitting_meV": 5, "conduction_spin_splitting_coefficient_α_eV_Å": 0.09}, "structure": {"cell": {"a": 7.032, "c": 6.249}, "sites": [["Na", "2e", 0.5, 0, 0], ["Li", "1b", 0.5, 0.5, 0.5], ["Ta", "1d", 0.5, 0.5, 0], ["Se", "4n", 0.305, 0.305, 0.2273]], "relaxed_in": "r²SCAN+rVV10", "starting_structure": "a calculated one from the Open Quantum Materials Database"}, "ground_state": {"method": "r²SCAN+rVV10", "program": "dft", "energy_above_hull_meV_per_atom": 83, "magnetic_order": "none"}, "notes_on_the_results": {"notes": ["Without the coupling, neither edge is a threefold level that lies clear of the other bands, so no split-off energy is given.", "Spins at the valence edge: the band's two branches lie within 1 meV of each other. Near M they have no splitting that is linear in k, or one with a coefficient under 0.05 eV Å. The fit gives about 0.025, which is too small to be resolved here.", "Spins at the conduction edge: the band's two branches lie 4.8 meV apart. The edge lies 0.026 Å⁻¹ from Γ, where time reversal makes them meet, and 1.2 meV lower than the band there. Near Γ they part by 2αk, with a linear coefficient α of 0.09 eV Å across [0 0 1] and next to nothing along it. The spins turn the opposite way to k as k goes round the point, in Dresselhaus's pattern. Their component along any one axis makes up at most 50% of their squared length, with each direction of k weighted by its splitting squared. Rashba's pattern makes up 0% of the spins' squared length, with the same weights."]}, "run_times": {"this_property": ["r²SCAN single point, 2 runs (8 atoms): 8 s (36 k-points) and 17 s (128 k-points) on 4 vCPUs (Intel Xeon).", "r²SCAN single point with band energies, 2 runs (8 atoms, 36 k-points): 16 s (bands at 25 k-points) and 20 s (bands at 43 k-points) on 4 vCPUs (Intel Xeon).", "r²SCAN+SOC single point with band energies (8 atoms, 36 k-points, with a search for the band edges over many further k-points): 38 s on 16 vCPUs (Intel Xeon).", "Together these used 14 vCPU-minutes."]}}